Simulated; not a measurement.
{"property": "adsorption energy", "adsorbate": "H2S", "adsorbate_name": "hydrogen sulfide", "adsorbate_formula": "H2S", "surface": "bare Pd(111)", "series": ["Adsorption of the hydrides of Si, P, S and Cl on bare Pd(111), changing the element", "Adsorption of H2S on the close-packed faces of bare metals, changing the metal"], "definition": "The energy of the slab with one adsorbate, less those of the relaxed clean slab and the free adsorbate, so that a negative one means binding. It has no zero-point, thermal or spin–orbit term.", "method": "Plane-wave PAW DFT in our DFT code, with a dipole correction and Gaussian smearing of 0.2 eV, extrapolated to none. r²SCAN+rVV10 relaxed the slabs at a cutoff of 570 eV with a shifted 2×2 mesh, and their energies are single points with a shifted 3×3 mesh. rev-vdW-DF2, vdW-DF2 and RPBE each relaxed the lowest structure and its references again, with no search of its own (so a looser form may be lower in it) and with the slab scaled to its own lattice, at 510 eV (570 for vdW-DF2). VASP 6.6.1 repeated the main single points at 600 eV, from two starts of the spins and with a free moment. Its slabs had real-space projectors, and each of their starts began with a rough run in RPBE. The free adsorbate is in a box, at Γ with 0.01 eV of smearing. Our DFT code's cutoffs are the middle of a smooth edge, and its single points have its search for lower electronic states. The slab's runs have no spin, though r²SCAN+rVV10 would lower the clean one's free energy at this smearing by 0.43 eV by making it magnetic, which is probably an artefact.", "slab": "The slab was cut from the bulk crystal, with 4 atomic layers. The lowest 2 are held at the bulk's places. Its cell has 64 Pd, and one adsorbate on one side, which is 0.95 per nm².", "search": "The learned potential PET-MAD with D3 and another learned potential proposed poses from 208 starts and 24 further moves. DFT took a few steps in 10 trials, and went on to relax 4. The search was for the whole molecule, and didn't look for its reactions, whose products may lie much lower. Starts were put in contact, so a barrier may lie between the gas and a structure here.", "known_errors": "Against 16 measured energies of NH₃ and small organic molecules on Cu, Ag, Au and Pt, r²SCAN+rVV10 failed our check. It missed them by 0.22 eV on average (31% of their mean), always binding too strongly, and changes between like cases by 0.22 eV (42%). The other methods' errors in the energies were 11% in rev-vdW-DF2, 34% in vdW-DF2 and 55% in RPBE (4 cases). Against the RPA on its own structures, on Cu, Ru, Mo and TiN, r²SCAN+rVV10 bound molecules more strongly by 0.42 eV on average (44%, in 38 cases), and atoms and radicals by 0.45 eV (12%, in 17). rev-vdW-DF2 did so by 21% and 13%. In 70 random cases, two searches that were at least as thorough as this one differed by over 0.05 eV in five (by up to 1.2 eV, or about 50%), and in a sixth only one of them found a minimum with the molecule whole. So a lower structure is missed in a few per cent or more. In 25 cases, 1.3 to 2 times the area moved the energy by 0.02 eV on average (1%), and 0.19 at most. On ten metallic faces two more held layers moved CO's and O's energies by 0.06 eV on average (2%), and by 0.13 at most.", "doubts": ["Some of these results are doubtful; see the notes after them."], "adsorption_energy_eV": {"r²SCAN+rVV10": -1.09, "rev-vdW-DF2": -0.96, "vdW-DF2": -0.63, "RPBE": -0.4, "r²SCAN+rVV10 in VASP": null}, "why_null": {"r²SCAN+rVV10 in VASP": "VASP's clean slab ended magnetic, and so in another state."}, "agreement": "The 4 functionals agree on the sign. They span 0.69 eV, or 63% of r²SCAN+rVV10's value.", "log10_of_the_desorption_rate_per_s": {"about": "Only an estimate, which takes the binding energy for the barrier. Its prefactor of 1e15 per second is assumed, and could be off by two or three powers of ten. Each 0.1 eV of error in the energy is about another, and r²SCAN+rVV10 mostly binds too strongly, so the true rate is probably higher, and may lie outside the range. A reaction may come first.", "150 °C": {"r²SCAN+rVV10": 2, "range_over_the_functionals": [2, 10]}, "300 °C": {"r²SCAN+rVV10": 5, "range_over_the_functionals": [5, 11]}}, "in_r²SCAN+rVV10": {"geometry": {"about": "A bond here is a distance within 0.4 Å of the sum of two covalent radii, or 0.3 Å with H.", "binding": "Its S is bonded to 1 Pd of the surface.", "bonds_to_the_surface": {"adsorbate S (which had bonds to 2 H) to surface Pd": {"ang": [2.29], "bond_index_ICOBI": [0.39]}}, "height_of_its_lowest_S_over_the_outermost_Pd_ang": 2.37, "its_most_changed_bonds_free_and_adsorbed_ang": {"S–H": [[1.341, 1.354], [1.341, 1.354]]}, "angles_free_and_adsorbed_deg": {"at its bonded S": [[91.9], [92.0]]}, "largest_move_in_the_slab_but_for_H_ang": {"Pd": 0.09}, "shortest_distance_to_its_periodic_images_ang": 9.08}, "parts_of_the_energy_eV": {"straining_the_slab": 0.02, "straining_the_adsorbate": 0.0, "joining_the_two_in_those_shapes": -1.11}, "rVV10's_term_within_the_whole_eV": -0.23, "bader_charges_e": {"net_on_the_adsorbate's_atoms": 0.2, "at_its_closest_bonds_before_and_after": {"adsorbate S (which had bonds to 2 H)": [0.06, 0.15], "surface Pd": [-0.03, 0.03]}}, "dipole_of_the_free_adsorbate_debye": 1.01, "work_function_clean_and_covered_eV": [5.33, 4.7], "d_band_centre_of_the_clean_site_from_the_fermi_level_eV": {"Pd": -1.82}, "vibrations": {"about": "Harmonic and unscaled. The slab is fixed but for atoms bonded to the adsorbate (unless 6.5 or more times as heavy as their partner), so some modes are partly the slab's. The zero-point change is with all of it fixed. The adsorbed list has only modes with over 12% of their kinetic energy on the adsorbate. Modes against the surface are rough, and those under 100 cm⁻¹ aren't listed.", "free_per_cm": [2717, 2702, 1202], "adsorbed_per_cm": [2579, 2570, 1160, 502, 473, 261, 102], "change_of_zero_point_energy_on_adsorption_eV": 0.06}, "other_relaxed_structures": [{"binding": "Its S is bonded to 3 Pd of the surface, in a hollow with no atom of the next layer beneath it.", "closest_bonds": ["adsorbate S (which had bonds to 2 H) to surface Pd, 2.31 Å", "adsorbate S (which had bonds to 2 H) to surface Pd, 2.59 Å"], "energy_from_the_same_zero_eV": -1.03}], "structure": {"about": "In Å, from the slab's nearest atom, with z along the outward normal.", "cell_ang": [[11.004, 0.0, 0.0], [-5.502, 9.529, 0.0], [0.0, 0.0, 24.0]], "adsorbate": ["S -0.03 0.00 2.29", "H -0.14 -1.33 2.56", "H -1.35 0.20 2.55"], "nearest_atoms_of_the_slab": ["Pd 0.00 0.00 0.00", "Pd -2.77 0.00 -0.09", "Pd -1.38 -2.40 -0.09", "Pd 1.39 -2.40 -0.09", "Pd -1.38 2.40 -0.09", "Pd 1.39 2.40 -0.09", "Pd 2.78 0.00 -0.09", "Pd 0.01 -4.77 -0.08", "Pd -4.12 2.39 -0.08", "Pd -4.12 -2.38 -0.09"]}}, "as_the_other_functionals_relaxed_it": {"rev-vdW-DF2": {"lattice_longer_by_percent": 0.6, "bond_from_its_S_to_Pd_ang": 2.32}, "vdW-DF2": {"lattice_longer_by_percent": 5.1, "bond_from_its_S_to_Pd_ang": 2.45}, "RPBE": {"lattice_longer_by_percent": 2.3, "bond_from_its_S_to_Pd_ang": 2.36}}, "orbital_levels_from_the_vacuum_eV": {"about": "An empty level within 1.2 eV of the vacuum is left out.", "r²SCAN+rVV10": {"free_adsorbate": {"highest_filled": -6.54}}}, "notes_on_the_results": {"doubts": ["In VASP, the slab with the adsorbate may be in another magnetic state, with a net 24.2 μB against our DFT code's 0.0.", "In VASP, the clean slab may be in another magnetic state, with a net 24.7 μB against our DFT code's 0.0."]}, "runs_below": "They are those on the slab with its adsorbate, and any that ran out of memory. The references' had like inputs, and are left out with their warnings. The first steps were stopped after six on purpose, which our DFT code can call a failure.", "run_times": ["relaxations with a learned potential, and not DFT (67 atoms): 19 s on one shared H100.", "search for poses with the learned potential PET-MAD-S 1.6.0 and D3 (67 atoms): 426 s on 16 vCPUs (AMD EPYC).", "r²SCAN+rVV10 first steps from several poses in our DFT code, 3 runs (67 atoms): 412 to 1,175 s each on 8 vCPUs (AMD EPYC, Intel Xeon).", "r²SCAN+rVV10 relaxation in our DFT code, 2 runs (67 atoms): 331 to 403 s each on 8 vCPUs (AMD EPYC).", "r²SCAN+rVV10 forces at displaced structures, for vibrations, in our DFT code (67 atoms): 1,303 s on 8 vCPUs (AMD EPYC).", "r²SCAN+rVV10 single point in our DFT code, 2 runs (67 atoms): 226 to 540 s each on 8 vCPUs (AMD EPYC).", "rev-vdW-DF2 relaxation in our DFT code (67 atoms): 80 s on 8 vCPUs (AMD EPYC).", "rev-vdW-DF2 single point in our DFT code (67 atoms): 84 s on 8 vCPUs (AMD EPYC).", "vdW-DF2 relaxation in our DFT code (67 atoms): 139 s on 8 vCPUs (AMD EPYC).", "vdW-DF2 single point in our DFT code (67 atoms): 79 s on 8 vCPUs (AMD EPYC).", "RPBE relaxation in our DFT code (67 atoms): 118 s on 8 vCPUs (AMD EPYC).", "RPBE single point in our DFT code (67 atoms): 69 s on 8 vCPUs (AMD EPYC)."]}